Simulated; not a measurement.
{"property": "formation energy and charge levels of a defect in a 2D semiconductor or insulator", "host": "monolayer WS₂ (2H) under 2% biaxial compression", "formula": "WS2", "defect": "an adatom of Cu", "symbol": "Cu_ad", "series": ["Adatoms on monolayer WS₂ under 2% biaxial compression, with what is put in changing", "Cu_ad in monolayer WS₂, with the biaxial strain changing"], "method": "Plane-wave PAW DFT in our DFT code, on a free-standing monolayer that repeats only in its plane, with no symmetry and no vibrations. r²SCAN+rVV10 made 72 rough relaxations in a cell of 48 sites at one k-point, from different sites, remade bonds, random moves and net spins, and from the lowest neutral shapes among 120 relaxations in a learned potential. The search had no starts from the learned potential PET-MAD. In 3,051 other cases its starts gave a neutral form over 0.1 eV (4% of a typical gap) below the other first starts' in 1.0%, and such a form of another defect in 2.4%. That test covered only neutral states. r²SCAN+rVV10 relaxed the lowest few at each charge in the main cell of 108 sites at Γ, and HSE06, which has no dispersion here, relaxed the lowest few of those, and each charge's shape at the next. r²SCAN+rVV10 also tried HSE06's lowest. rev-vdW-DF2 relaxed only r²SCAN+rVV10's lowest, or failing that HSE06's. Each of these three functionals has its own lattice, which is strained and held. Forces were brought under 0.025 eV/Å. The charges from −2 to +2 were tried. The screened hybrid is a single point on HSE06's structure. It is r²SCAN with a share of exact exchange that follows the sheet's calculated screening, from 7% at short range to 100% at long range. Spin–orbit coupling is only in the values that name it, which are single points with any moment along the normal. Each listed charge's lowest state in the main cell was tested by our DFT code's search for lower electronic states. A charged cell is corrected to a lone defect by our own form of the dielectric-slab correction (after Komsa and others, Phys. Rev. X 4, 031044), with r²SCAN+rVV10's static polarisabilities and the far atoms' potentials.", "lab_check_and_known_error": "This kind missed its lab check for levels, sites and ionisation energies, and passed it for the type of doping. The levels were measured by tunnelling in Mo and W dichalcogenides on substrates, while these sheets are free, and are themselves uncertain by 0.1 to 0.35 eV. With spin–orbit shifts added, HSE06's one-electron levels missed 21 measured depths by 0.30 eV on average (14% of the gap, against a mark of 10%), mostly by being shallower, and ordered 87% of clearly different pairs rightly. Its charge transition levels missed 12 by 0.29 eV (15%), the screened hybrid's by 0.27 (14%), and both ordered only 55% rightly. HSE06 had the measured type of doping in 24 of 26 cases, and the site, shape or spin in 10 of 14, some of them measured on thicker crystals, and two hosts' ionisation energies missed by 3% on average. Before doubtful measurements were set aside those were 25 of 29, 10 of 15 and, for three hosts, 6%. No formation energy was checked against a measurement. In r²SCAN+rVV10, and mostly in Mo and W dichalcogenides, a cell about twice as large moved formation energies and levels by 0.02 eV on average (under 1% of the mean energy or gap), though a shallow carrier's can move by 0.2. In that functional VASP repeated 49 formation energies to 0.02 eV on average (0.7% of their mean size), and 99 levels to under 0.01 eV (0.3% of the gap). In 59 cases from across this kind, a search with three times the starts found an HSE06 state that was over 0.1 eV lower (4% of a typical gap) at 10 of 195 charges, by up to 0.85 eV, though at none in a Mo or W dichalcogenide.", "definitions": "A defect counts as named while its guests stay near their sites and no other atom leaves its own by most of a bond. Other defects of the same atoms, such as swaps, weren't searched in full. Charge transition levels are thermodynamic, between the lowest shapes and spins found at each charge, and include the weakly screened energy of charging a sheet in vacuum. Of the band gaps, only the screened hybrid's and G₀W₀'s have that energy too, so a level just beyond another method's edge (a negative depth) can be inside a free sheet's gap. The screened hybrid's depths can be a few tenths of an eV too large, as its gap is mostly wider than G₀W₀'s and lacks spin–orbit coupling. A substrate or a dielectric would narrow the gap, and make donors and acceptors shallower. A carrier spreads over the cell if its mean weight on the outer half of the atoms is over 60% of that on all. A charge that is only such a carrier isn't counted, and a method that doesn't hold a charge has no value for its levels. A defect that is positive at mid-gap acts as a donor, and one that is negative as an acceptor, while a neutral one may still be a deep trap. There two charges are given where a level lies within 0.1 eV, and a neutral defect's spread carrier counts as given up. The screening length is 2π times the in-plane polarisability. One-electron levels are Kohn–Sham eigenvalues above that method's valence band, aligned by the far atoms with no charge correction. They're among the ten bands on either side of the last filled one, less those that spread over the cell. Without spin or spin–orbit coupling each holds two electrons. HSE06's solid reservoirs have r²SCAN+rVV10's cells, which are scaled to its own minimum unless they hold layers, chains or molecules. In a limit that is rich in one of the host's elements, the monolayer sets the other's, and no further compound is considered. A method in which the monolayer is unstable against its elements has no such limits. Heights count from the bent sheet, and nearest atoms are in Å from the defect's middle, with z along the normal. Moments are Hirshfeld's. A small v is a vacancy.", "notes": ["Cu_ad(0) ended with other moments in r²SCAN+rVV10 with spin–orbit coupling than it started with.", "Cu_ad(-1) is counted, in r²SCAN+rVV10 and the runs that start from it, with another shape. There: One Cu lies 1.43 Å beyond the sheet's outer plane of atoms, in line with a site of W along the normal, with 3 S at 2.27 Å and 1 W at 3.00 Å.", "At the charge +2, r²SCAN+rVV10 didn't hold a further hole at the defect.", "At the charge -2, r²SCAN+rVV10 didn't hold a further electron at the defect.", "In HSE06 the charge -1 is stable over less than 0.15 eV, which is within the method's error."], "host_values": {"lattice_constants_Å": {"HSE06": [3.096], "r²SCAN+rVV10": [3.107], "rev-vdW-DF2": [3.11]}, "bonds_in_HSE06_Å": {"W–S": [2.39]}, "band_gap_eV": {"HSE06": 2.55, "screened hybrid": 3.12, "r²SCAN+rVV10": 2.11, "rev-vdW-DF2": 1.87, "r²SCAN+rVV10 with spin–orbit coupling": 1.76}, "valence_band_from_the_vacuum_eV": {"HSE06": -6.03, "screened hybrid": -6.36, "r²SCAN+rVV10": -5.87, "rev-vdW-DF2": -5.84, "r²SCAN+rVV10 with spin–orbit coupling": -5.65}, "static_screening_length_in_r²SCAN+rVV10_Å": 36.9, "formation_energy_eV_per_formula_unit": {"HSE06": -2.7, "r²SCAN+rVV10": -2.5, "rev-vdW-DF2": -2.45}}, "formation_energy_when_neutral_eV": {"from fcc Cu": {"HSE06": 2.49, "r²SCAN+rVV10": 2.71, "rev-vdW-DF2": 2.49}}, "energy_released_as_the_free_neutral_atom_joins_the_sheet_eV": {"HSE06": 0.59, "r²SCAN+rVV10": 1.42, "rev-vdW-DF2": 1.1}, "charge_with_the_Fermi_level_at_mid_gap": {"HSE06": "+1", "screened hybrid": "+1", "r²SCAN+rVV10": "+1 or 0", "rev-vdW-DF2": "+1 or 0"}, "charges_stable_within_the_gap": {"HSE06": [1, 0, -1], "screened hybrid": [1, 0, -1]}, "charge_transition_levels": [{"transition": "(+1/0)", "from_the_vacuum_eV": {"HSE06": -4.56, "screened hybrid": -4.66, "r²SCAN+rVV10": -4.74, "rev-vdW-DF2": -4.96, "r²SCAN+rVV10 with spin–orbit coupling": -4.75}, "above_the_valence_band_eV": {"HSE06": 1.47, "screened hybrid": 1.7, "r²SCAN+rVV10": 1.12, "rev-vdW-DF2": 0.89, "r²SCAN+rVV10 with spin–orbit coupling": 0.9}, "below_the_conduction_band_eV": {"HSE06": 1.08, "screened hybrid": 1.42, "r²SCAN+rVV10": 0.98, "rev-vdW-DF2": 0.99, "r²SCAN+rVV10 with spin–orbit coupling": 0.86}}, {"transition": "(0/-1)", "caution": "Some of these results are doubtful; see the notes after them.", "from_the_vacuum_eV": {"HSE06": -3.52, "screened hybrid": -3.53, "r²SCAN+rVV10": -3.62, "rev-vdW-DF2": -3.9, "r²SCAN+rVV10 with spin–orbit coupling": -3.65}, "above_the_valence_band_eV": {"HSE06": 2.51, "screened hybrid": 2.83, "r²SCAN+rVV10": 2.25, "rev-vdW-DF2": 1.94, "r²SCAN+rVV10 with spin–orbit coupling": 2.0}, "below_the_conduction_band_eV": {"HSE06": 0.04, "screened hybrid": 0.29, "r²SCAN+rVV10": -0.14, "rev-vdW-DF2": -0.07, "r²SCAN+rVV10 with spin–orbit coupling": -0.24}, "notes_on_the_results": {"caution": ["At the charge -1, r²SCAN+rVV10 has another shape or spin than HSE06, and rev-vdW-DF2 starts from that."]}}], "agreement_of_the_methods": "HSE06, r²SCAN+rVV10 and rev-vdW-DF2 agree on the sign of the formation energy from the elements, and span 0.22 eV, or 8% of the largest. HSE06, screened hybrid, r²SCAN+rVV10 and rev-vdW-DF2 agree on its charge at mid-gap, though a level lies close to there. From the vacuum, the 4 functionals' (+1/0) levels span 0.40 eV, or 16% of HSE06's gap. From the vacuum, the 4 functionals' (0/-1) levels span 0.38 eV, or 15% of HSE06's gap.", "states": [{"charge": 1, "method": "HSE06", "net_spin_μB": 0, "structure": "One Cu lies 1.31 Å beyond the sheet's outer plane of atoms, in line with a site of W along the normal, with 3 S at 2.27 Å and 1 W at 2.87 Å.", "Bader_charges_e": ["Cu +0.61"], "one_electron_levels_in_the_gap_eV": {"HSE06": ["2.01: empty, 35% on S, 35% on W, 30% on Cu"], "r²SCAN+rVV10 with spin–orbit coupling": ["1.34 (×2): empty"]}, "charge_correction_eV": 0.92, "nearest_atoms": ["Cu 0.00 0.00 2.93", "S 0.00 1.86 1.63", "S 1.61 -0.93 1.63", "S -1.61 -0.93 1.63", "W 0.00 0.00 0.06"]}, {"charge": 0, "method": "HSE06", "net_spin_μB": 1, "structure": "One Cu lies 1.52 Å beyond the sheet's outer plane of atoms, in line with a site of W along the normal, with 3 S at 2.35 Å and 1 W at 3.09 Å.", "largest_moments_μB": ["Cu 0.35", "W 0.11"], "Bader_charges_e": ["Cu +0.34"], "one_electron_levels_in_the_gap_eV": {"HSE06": ["1.75: up, filled, 35% on Cu, 33% on S, 32% on W", "2.31: down, empty, 43% on S, 40% on W, 17% on Cu"], "r²SCAN+rVV10 with spin–orbit coupling": ["1.29: filled", "1.64: empty"]}, "nearest_atoms": ["Cu 0.00 0.00 3.13", "S 0.00 1.81 1.63", "S 1.57 -0.91 1.63", "S -1.57 -0.91 1.63", "W 0.00 0.00 0.04"], "next_states_found": [{"higher_by_eV": {"HSE06": 0.05}, "net_spin_μB": 1, "structure": "One Cu lies 1.71 Å beyond the sheet's outer plane of atoms, in a hollow, with 3 S at 2.45 Å."}]}, {"charge": -1, "method": "HSE06", "net_spin_μB": 0, "structure": "One Cu lies 1.77 Å beyond the sheet's outer plane of atoms, in a hollow, with 3 S at 2.46 Å.", "Bader_charges_e": ["Cu +0.15"], "one_electron_levels_in_the_gap_eV": {"HSE06": ["1.89: filled, 37% on S, 35% on W, 28% on Cu"], "r²SCAN+rVV10 with spin–orbit coupling": ["1.49 (×2): filled"]}, "charge_correction_eV": 0.82, "nearest_atoms": ["Cu 0.00 0.00 3.37", "S -1.53 0.88 1.66", "S 0.00 -1.77 1.66", "S 1.53 0.88 1.66", "W -1.53 -0.89 0.05", "W 0.00 1.77 0.05", "W 1.54 -0.89 0.05"], "next_states_found": [{"higher_by_eV": {"HSE06": 0.06}, "net_spin_μB": 0, "structure": "One Cu lies 1.66 Å beyond the sheet's outer plane of atoms, in line with a site of W along the normal, with 3 S at 2.40 Å and 1 W at 3.24 Å."}]}], "lowest_neutral_shapes_of_the_search": [{"method": "r²SCAN+rVV10, roughly, in the small cell", "above_the_lowest_eV": 0.0, "net_spin_μB": 1, "structure": "One Cu lies 1.32 Å beyond the sheet's outer plane of atoms, in line with a site of W along the normal, with 3 S at 2.25 Å and 1 W at 2.89 Å."}, {"method": "r²SCAN+rVV10, roughly, in the small cell", "above_the_lowest_eV": 0.16, "net_spin_μB": 1, "structure": "One Cu lies 1.52 Å beyond the sheet's outer plane of atoms, in a hollow, with 3 S at 2.33 Å."}], "run_times": ["r²SCAN+rVV10 single point in our DFT code (48 atoms): 15 s on 4 vCPUs (AMD EPYC).", "r²SCAN+rVV10 rough relaxations of the search, up to eight in turn, in our DFT code, 13 runs (49 atoms): 152 to 6,512 s each on 4 vCPUs (AMD EPYC 9755).", "relaxations with a learned potential, and not DFT (49 atoms): 7 s on one shared H100.", "r²SCAN+rVV10 single point in our DFT code, 5 runs (108 to 109 atoms): 39 to 134 s each on 16 vCPUs (AMD EPYC 9755, Intel Xeon).", "r²SCAN+rVV10 relaxation in our DFT code, 11 runs (109 atoms): 85 to 641 s each on 16 vCPUs (AMD EPYC 9755, Intel Xeon 6975P-C).", "HSE06 single point in our DFT code (108 atoms): 9 s on one H200.", "HSE06 relaxation in our DFT code, 8 runs (109 atoms): 12 to 27 s each on one H100.", "HSE06 search for a lower electronic state in our DFT code, 5 runs (109 atoms): 28 to 42 s each on one H100.", "r²SCAN+rVV10 search for a lower electronic state in our DFT code, 4 runs (109 atoms): 312 to 534 s each on 16 vCPUs (AMD EPYC 9755).", "screened hybrid single point in our DFT code (108 atoms): 482 s on 16 vCPUs (AMD EPYC).", "screened hybrid single point with a search for a lower electronic state in our DFT code, 3 runs (109 atoms): 29 to 78 s each on one H100.", "rev-vdW-DF2 single point in our DFT code (108 atoms): 51 s on 16 vCPUs (AMD EPYC 9755).", "rev-vdW-DF2 relaxation with a search for a lower electronic state in our DFT code, 3 runs (109 atoms): 99 to 297 s each on 16 vCPUs (AMD EPYC 9755).", "r²SCAN+rVV10 spin–orbit single point in our DFT code (108 atoms): 10 s on one H100.", "r²SCAN+rVV10 spin–orbit single point with a search for a lower electronic state in our DFT code, 3 runs (109 atoms): 22 to 30 s each on one H100."]}